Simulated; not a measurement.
{"formula": "Pd2BiTe", "space_group": "Pbcm", "property": "Bader charges", "method": {"name": "r²SCAN, with Bader's analysis of the density", "program": "our DFT code", "known_error": "In our tests on over 100 crystals, our DFT code's and VASP's mean charges of an element differed by 0.01 e in the median, and by about 0.3 e at most, in perchlorates, where our DFT code's match a calculation with all the electrons."}, "notes": ["Sites are numbered by element in the order of the structure's list, and are given only where an element's atoms differ by 0.05 e or more.", "A Bader charge is not an oxidation state: in a salt it's usually smaller, and in an alloy it also counts how the atoms share the space.", "Our own script averages the atoms' charges, and gives any maximum of the density on a bond between two like atoms of a non-metal or metalloid to those atoms.", "Electrons between the atoms, as in an electride, count as an atom's unless the density has a maximum there.", "The values leave out spin–orbit coupling."], "values": {"mean_charges_e": {"Pd": -0.27, "Bi": 0.48, "Te": 0.06}, "charges_of_unlike_sites_e": {"Pd1": -0.21, "Pd2": -0.33}, "mean_basin_volumes_Å3": {"Pd": 18.8, "Bi": 25.3, "Te": 25.9}}, "structure": {"cell": {"a": 8.463, "b": 7.329, "c": 5.72}, "sites": [["Pd", "4c", 0.1164, 0.25, 0], ["Pd", "4c", 0.6369, 0.25, 0], ["Bi", "4d", 0.3794, 0.0916, 0.25], ["Te", "4d", 0.129, 0.5709, 0.25]], "relaxed_in": "r²SCAN", "starting_structure": "a calculated one from the Alexandria database"}, "ground_state": {"method": "r²SCAN", "program": "our DFT code", "energy_above_hull_meV_per_atom": 9, "magnetic_order": "none"}, "notes_on_the_results": {"notes": ["The remaining notes are on the crystal's structure and ground state.", "The crystal lies 9 meV per atom above another structure of this formula, one built by analogy with a form of Pd₂SbTe, in space group P-6m2."]}, "run_times": {"this_property": ["Our DFT code, r²SCAN single point with Bader charges (16 atoms, 240 k-points): 30 s on 16 vCPUs (Intel Xeon)."]}}